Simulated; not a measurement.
{"formula": "MgAgZnAl2", "space_group": "I4mm", "property": "electric field gradients and quadrupole couplings", "method": {"name": "r²SCAN", "program": "dft", "known_error": "In our tests on 74 crystals, 83 quadrupole couplings of various elements lay typically 10% from the measured ones, and within 25% four times in five, though small ones can be far off."}, "notes": ["The gradients are for atoms at rest. Vzz is the tensor's principal value of largest size. A coupling is the size of eQVzz/h, for the isotope's tabulated quadrupole moment Q (Stone, IAEA, INDC(NDS)-0833, 2021)."], "caution": "Some of these results are doubtful; see the notes after them.", "values": {"sites": {"Mg": {"Vzz_1e21_V_per_m2": 0.76, "asymmetry": 0.0, "isotope": "25Mg", "quadrupole_coupling_size_MHz": 3.66, "highest_NQR_line_MHz": 1.1}, "Ag": {"Vzz_1e21_V_per_m2": -10.9, "asymmetry": 0.0}, "Zn": {"Vzz_1e21_V_per_m2": -5.43, "asymmetry": 0.0, "isotope": "67Zn", "quadrupole_coupling_size_MHz": 16.0, "highest_NQR_line_MHz": 4.8}, "Al": {"Vzz_1e21_V_per_m2": -0.22, "asymmetry": 0.04, "Vzz_axis": "at right angles to c", "isotope": "27Al", "quadrupole_coupling_size_MHz": 0.775, "highest_NQR_line_MHz": 0.232}}}, "structure": {"cell": {"a": 3.845, "c": 12.273}, "sites": [["Mg", "2a", 0, 0, 0], ["Ag", "2a", 0, 0, 0.3931], ["Zn", "2a", 0, 0, 0.5998], ["Al", "4b", 0, 0.5, 0.2417]], "relaxed_in": "r²SCAN", "starting_structure": "a calculated one from the Alexandria database"}, "ground_state": {"method": "r²SCAN", "program": "dft", "energy_above_hull_meV_per_atom": 116, "magnetic_order": "none"}, "notes_on_the_results": {"notes": ["At Al, a coarser mesh of k-points changes the gradient by 5%.", "Among the atoms of Al, Vzz lies along 2 different directions.", "By Löwdin's projections, Al's p orbital along the axis of Vzz holds 0.80 electrons, and the two across it 0.93 each on average. These counts move charge from anions to cations, so they compare only between sites with like neighbours, and to about 0.03 electron. In our tests an imbalance of under 0.2 electron followed the gradient poorly.", "At Mg, Ag and Zn, a coarser mesh of k-points may change the gradient by up to a quarter, or by 0.04 × 10²¹ V/m² where it is small."]}, "run_times": {"this_property": ["r²SCAN single point with electric field gradients, 2 runs (5 atoms): 27 s (2,304 k-points) and 54 s (4,608 k-points) on 4 vCPUs (Intel Xeon).", "r²SCAN single point (5 atoms, 972 k-points): 22 s on 4 vCPUs (Intel Xeon).", "Together these used 6.9 vCPU-minutes."]}}